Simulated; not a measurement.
{"formula": "Cr5Ir", "space_group": "Cmmm", "property": "plasma frequency and Fermi velocity", "method": {"name": "r²SCAN", "program": "The DFT code and BoltzTraP2 26.3.1", "known_error": "In our tests on 28 metals, its plasma frequencies missed the measured ones by 13% in the median and were mostly too high, most of all in the magnets Fe and FeSn, at 1.7 and 2.6 times the measured."}, "notes": ["BoltzTraP2 interpolated the bands from 1089 irreducible k-points. The sums over the Fermi surface are at 300 K, without spin–orbit coupling. The plasma frequency is Drude's, unscreened. All electrons are taken to have one mean free path λ, which isn't calculated. Correlations that make electrons heavier are left out.", "These are the figures of the magnetic order that is given, and can change much with that order.", "The remaining notes are on the crystal's structure and ground state.", "r²SCAN puts the magnetic metals Cr, Fe and Co too low in energy beside many of their compounds, so one that has been made can seem unstable, most of all where that element is among its competing phases.", "r²SCAN can give a metal moments that are too large, or that the real one lacks, and can choose the wrong order.", "r²SCAN's large moments on Cr made several metals' volumes over 5% too large in our tests."], "structure": {"cell": {"a": 4.249, "b": 12.669, "c": 2.98}, "sites": [["Cr", "2a", 0, 0, 0], ["Cr", "4i", 0, 0.329, 0], ["Cr", "4j", 0, 0.1642, 0.5], ["Ir", "2c", 0.5, 0, 0.5]], "relaxed_in": "r²SCAN", "starting_structure": "a calculated one from the Alexandria database"}, "values": {"plasma_frequency_eV": 3.01, "rms_fermi_velocity_1e5_m_per_s": 2.71, "resistivity_times_mean_free_path_1e-16_ohm_m2": 17.0, "lowest_plasma_frequency_eV": 2.68, "highest_plasma_frequency_eV": 3.16, "resistivity_times_mean_free_path_along_best_axis_1e-16_ohm_m2": 15.7, "resistivity_times_mean_free_path_along_worst_axis_1e-16_ohm_m2": 20.1, "spin_polarisation_of_current_percent": 61}, "ground_state": {"method": "r²SCAN", "program": "dft", "energy_above_hull_meV_per_atom": 60, "magnetic_order": "ferrimagnetic"}, "notes_on_the_results": {"notes": ["The plasma frequency is 3.16 eV along a, 3.16 along c and 2.68 along b, with a root mean square of 3.01.", "The resistivity times λ is 15.7 × 10⁻¹⁶ Ω m² along a, 15.9 along c and 20.1 along b, with a harmonic mean of 17.0.", "The mean plasma frequency is 2.70 eV for the majority spin and 1.33 eV for the minority spin, which add in squares. In these sums the two spins have 0.60 and 0.03 states per eV and atom, with root-mean-square velocities of 2.48 and 5.83 × 10⁵ m/s. With one relaxation time, the current's spin polarisation is 61%, in favour of the majority spin."]}, "run_times": {"this_property": ["r²SCAN single point with band energies, 6 runs (6 atoms, 1,080 k-points, spin-polarised): from 14 s (bands at 161 k-points) to 27 s (bands at 320 k-points) on 16 vCPUs (Intel Xeon), summing to 2.0 min.", "BoltzTraP2, band interpolation and Boltzmann transport, 3 runs (6 atoms): from 7 s (11 bands, 161 irreducible k-points) to 12 s (13 bands, 1,089 irreducible k-points) on 4 vCPUs (AMD EPYC), summing to 27 s.", "Together these used 34 vCPU-minutes."]}}